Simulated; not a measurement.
{"material": "amorphous Nb₀.₈Sn₀.₂O₁.₇₅N₀.₄₄ on 4H-SiC", "family": "amorphous insulators on GaN and silicon carbide", "design": {"channel": "4H-SiC", "host": "Nb", "guest": "Sn", "share": 0.2, "nitrogen": 0.2}, "what": "one cell of amorphous Nb₀.₈Sn₀.₂O₁.₇₅N₀.₄₄", "formula": "Nb26Sn6N14O56", "method": "Quenched from the melt with the learned potential PET-MAD, which also gave the vibrations, and relaxed with its cell in r²SCAN (our DFT code). The gap with vibrations is from one snapshot, so its difference from the gap at rest is noisy. A gap is at Γ. It passes over one filled level for every 20 anions, and up to as many empty ones that are spread over fewer than ten atoms. The optical permittivity is from r²SCAN in VASP.", "check_against_measurements": {"summary": "Barriers for holes were compared with 18 photoemission values from three groups, mostly of simple oxides on GaN. A change of insulator within one group's values was 0.63 eV off, against 1.03 eV for predicting no change, but among the metal oxides alone it was hardly better than predicting no change. Barriers for electrons failed the same check (1.6 eV off, no better than no change), and oxynitrides, the interface's own dipole and the other properties are unchecked.", "properties": {"barrier for holes": {"bar": "missed, with an error in a change of 0.63 eV, where 0.5 was allowed and predicting no change gives 1.03", "least_change_taken_as_resolved": "0.65 eV"}}, "failed": {"barrier for electrons": "an error in a change of 1.63 eV, against a bar of 0.50 and 1.60 for predicting no change"}}, "known_limit": "Against 12 measured cases on GaN and SiC, ten of this method's conduction edges were within about 0.8 eV, as often high as low. MgO's was about 3 eV too low, and that of an oxide of Al and Ti 1.5 eV too high. So a change in the barrier for electrons between insulators was no better than predicting none.", "caveats": ["By our own rule, a cell is partly crystallised if its cations' strongest Bragg peak is over half a perfect crystal's. Glassy ones have 0.15 to 0.4 of it, and some lie between.", "The hybrid's gaps of these glasses can miss those of real films by about 2 eV either way. Silica's is 9.9 eV against a measured 8.9 (Afanas'ev and Stesmans, 2000), and MgO's barriers on GaN are 2.3 eV for holes and 0.1 for electrons, against a measured 1.2 and 2.8 (Supardan and colleagues, 2019)."], "quench_ps": 14.1, "partly_crystallised": false, "gap_ev": {"r2scan": 2.683, "hse06": 3.517, "dielectric_dependent_pbe0": 4.23, "dielectric_dependent_pbe0_with_vibrations": 4.045}, "cations": {"Nb": {"anions_around": 5.192, "median_bond_angstrom": 1.963}, "Sn": {"anions_around": 4.5, "median_bond_angstrom": 2.085}}, "largest_force_left_ev_angstrom": 0.151, "structure_from_learned_potential": {"lattice_angstrom": [[12.272, 0.0, 0.0], [0.0, 12.272, 0.0], [0.0, 0.0, 12.272]], "sites_fractional": [["Nb", 0.0556, 0.738, 0.1128], ["O", 0.9739, 0.0367, 0.7371], ["Nb", 0.7665, 0.6949, 0.2366], ["O", 0.7605, 0.0912, 0.302], ["Sn", 0.2037, 0.8143, 0.889], ["O", 0.6846, 0.6899, 0.0949], ["N", 0.1167, 0.8682, 0.1216], ["Nb", 0.4219, 0.8812, 0.6676], ["O", 0.9012, 0.8505, 0.9527], ["O", 0.2651, 0.3, 0.8583], ["N", 0.1056, 0.693, 0.9648], ["Nb", 0.7991, 0.9667, 0.2417], ["O", 0.5272, 0.3613, 0.9043], ["N", 0.3342, 0.2549, 0.4426], ["O", 0.364, 0.4905, 0.5207], ["Nb", 0.6976, 0.6854, 0.946], ["Sn", 0.072, 0.0292, 0.0665], ["Nb", 0.7099, 0.1798, 0.6035], ["Nb", 0.6927, 0.9373, 0.7416], ["Nb", 0.9635, 0.775, 0.3982], ["O", 0.0399, 0.2278, 0.8535], ["O", 0.8467, 0.6848, 0.3795], ["O", 0.3818, 0.2439, 0.6638], ["O", 0.6895, 0.3278, 0.2466], ["O", 0.4369, 0.6583, 0.6606], ["O", 0.0686, 0.7364, 0.294], ["N", 0.2288, 0.6428, 0.6136], ["O", 0.8885, 0.3958, 0.3545], ["O", 0.1112, 0.4496, 0.0153], ["Nb", 0.8242, 0.4317, 0.8835], ["N", 0.7002, 0.0474, 0.8678], ["O", 0.9055, 0.0509, 0.9262], ["Nb", 0.7872, 0.9541, 0.9885], ["Nb", 0.9053, 0.1724, 0.8198], ["O", 0.1079, 0.9468, 0.9103], ["O", 0.7144, 0.8306, 0.2761], ["O", 0.3492, 0.5195, 0.999], ["Nb", 0.3111, 0.5887, 0.732], ["Nb", 0.3464, 0.3968, 0.4002], ["O", 0.6375, 0.2116, 0.0356], ["Nb", 0.3179, 0.8952, 0.4156], ["O", 0.556, 0.1855, 0.5219], ["N", 0.9116, 0.5829, 0.6496], ["Nb", 0.6356, 0.1896, 0.8804], ["O", 0.2259, 0.4549, 0.3171], ["O", 0.5541, 0.4875, 0.1046], ["N", 0.9071, 0.5128, 0.5953], ["O", 0.8326, 0.8678, 0.7437], ["Sn", 0.1524, 0.7881, 0.6181], ["Nb", 0.4961, 0.4959, 0.9682], ["O", 0.3728, 0.0332, 0.4273], ["O", 0.8592, 0.2389, 0.1613], ["N", 0.5758, 0.6044, 0.884], ["O", 0.3223, 0.8743, 0.2596], ["O", 0.7724, 0.4387, 0.034], ["Nb", 0.3866, 0.6539, 0.4976], ["O", 0.409, 0.0272, 0.6375], ["O", 0.4136, 0.4594, 0.762], ["O", 0.477, 0.1708, 0.8611], ["Nb", 0.1712, 0.6039, 0.3223], ["Nb", 0.1144, 0.3653, 0.8126], ["N", 0.1974, 0.644, 0.1544], ["N", 0.2762, 0.6921, 0.3894], ["O", 0.8152, 0.6072, 0.9038], ["O", 0.4353, 0.6749, 0.1798], ["O", 0.0077, 0.7794, 0.5403], ["O", 0.4616, 0.4191, 0.3055], ["O", 0.9678, 0.4315, 0.8312], ["Nb", 0.1936, 0.5606, 0.9826], ["O", 0.8479, 0.2039, 0.6801], ["Nb", 0.8393, 0.2522, 0.3324], ["Nb", 0.3134, 0.7609, 0.1542], ["O", 0.6835, 0.5759, 0.2784], ["Nb", 0.7369, 0.3068, 0.1116], ["N", 0.7016, 0.0279, 0.62], ["Nb", 0.9691, 0.912, 0.8167], ["O", 0.6952, 0.8386, 0.9158], ["O", 0.2788, 0.8571, 0.7367], ["O", 0.319, 0.8168, 0.0159], ["Sn", 0.5274, 0.5565, 0.2524], ["O", 0.0716, 0.8073, 0.7586], ["O", 0.6341, 0.2429, 0.7288], ["Sn", 0.588, 0.5359, 0.7096], ["O", 0.7295, 0.4497, 0.7739], ["O", 0.4974, 0.6262, 0.402], ["O", 0.0597, 0.5627, 0.4131], ["N", 0.7973, 0.2675, 0.8913], ["O", 0.8986, 0.7121, 0.1589], ["O", 0.9658, 0.193, 0.3647], ["N", 0.5571, 0.8601, 0.7285], ["Nb", 0.4143, 0.1563, 0.5329], ["O", 0.9079, 0.9072, 0.3484], ["O", 0.1937, 0.5071, 0.8244], ["Nb", 0.4029, 0.2948, 0.803], ["O", 0.8988, 0.9821, 0.124], ["O", 0.1904, 0.8953, 0.498], ["N", 0.4119, 0.8204, 0.5167], ["O", 0.1233, 0.354, 0.6738], ["O", 0.7619, 0.2376, 0.473], ["O", 0.6995, 0.9624, 0.1111], ["Sn", 0.032, 0.3838, 0.4375], ["O", 0.2999, 0.6796, 0.8498]]}, "structure_after_r2scan": {"lattice_angstrom": [[12.06, 0.38, 0.011], [0.38, 12.38, -0.25], [0.011, -0.25, 12.11]], "sites_fractional": [["Nb", 0.0358, 0.7603, 0.0958], ["O", 0.9997, 0.0389, 0.7404], ["Nb", 0.7335, 0.7228, 0.2218], ["O", 0.7508, 0.1009, 0.3102], ["Sn", 0.2345, 0.8137, 0.8942], ["O", 0.6497, 0.7123, 0.0798], ["N", 0.1041, 0.8765, 0.1287], ["Nb", 0.4455, 0.8733, 0.6697], ["O", 0.9321, 0.851, 0.9692], ["O", 0.2739, 0.3045, 0.8669], ["N", 0.1143, 0.7092, 0.9508], ["Nb", 0.7917, 0.9734, 0.2482], ["O", 0.5361, 0.3636, 0.8914], ["N", 0.345, 0.2498, 0.4373], ["O", 0.3539, 0.4807, 0.5215], ["Nb", 0.6856, 0.6925, 0.9336], ["Sn", 0.0709, 0.039, 0.0831], ["Nb", 0.7217, 0.1728, 0.6067], ["Nb", 0.718, 0.9353, 0.7407], ["Nb", 0.9433, 0.7587, 0.3897], ["O", 0.0499, 0.2308, 0.8693], ["O", 0.8126, 0.7003, 0.3739], ["O", 0.3845, 0.2293, 0.6644], ["O", 0.6517, 0.3774, 0.2598], ["O", 0.4373, 0.6411, 0.6493], ["O", 0.046, 0.7267, 0.2672], ["N", 0.2272, 0.6422, 0.5928], ["O", 0.9249, 0.3726, 0.3707], ["O", 0.0998, 0.4657, 0.9906], ["Nb", 0.8289, 0.4309, 0.8892], ["N", 0.7161, 0.0481, 0.8728], ["O", 0.9245, 0.0486, 0.9313], ["Nb", 0.8021, 0.9524, 0.9918], ["Nb", 0.9195, 0.1716, 0.8268], ["O", 0.1338, 0.9498, 0.9206], ["O", 0.6853, 0.8581, 0.2807], ["O", 0.3491, 0.5192, 0.9887], ["Nb", 0.3043, 0.5717, 0.713], ["Nb", 0.3255, 0.3916, 0.3984], ["O", 0.6344, 0.2319, 0.0441], ["Nb", 0.315, 0.8934, 0.4165], ["O", 0.5677, 0.1694, 0.5201], ["N", 0.7978, 0.6492, 0.6844], ["Nb", 0.6494, 0.1933, 0.8874], ["O", 0.1775, 0.4451, 0.3457], ["O", 0.569, 0.471, 0.0895], ["N", 0.8675, 0.613, 0.6351], ["O", 0.8663, 0.872, 0.7549], ["Sn", 0.1299, 0.7764, 0.592], ["Nb", 0.4993, 0.4984, 0.9578], ["O", 0.3649, 0.0283, 0.4278], ["O", 0.8358, 0.2515, 0.1842], ["N", 0.5697, 0.6047, 0.8694], ["O", 0.3261, 0.8553, 0.2643], ["O", 0.79, 0.4367, 0.0491], ["Nb", 0.3855, 0.6461, 0.4921], ["O", 0.4281, 0.0139, 0.6317], ["O", 0.4157, 0.4497, 0.7501], ["O", 0.486, 0.172, 0.8704], ["Nb", 0.1546, 0.5992, 0.3019], ["Nb", 0.1201, 0.3588, 0.812], ["N", 0.1921, 0.6318, 0.1422], ["N", 0.2723, 0.6676, 0.3634], ["O", 0.8091, 0.6006, 0.9209], ["O", 0.4441, 0.6392, 0.1871], ["O", 0.9768, 0.7851, 0.5401], ["O", 0.4183, 0.4177, 0.2823], ["O", 0.9636, 0.4246, 0.8143], ["Nb", 0.1905, 0.5692, 0.9686], ["O", 0.8583, 0.2018, 0.6876], ["Nb", 0.8642, 0.2364, 0.346], ["Nb", 0.3204, 0.7274, 0.1687], ["O", 0.677, 0.5947, 0.2582], ["Nb", 0.7184, 0.3327, 0.1269], ["N", 0.7296, 0.0221, 0.6193], ["Nb", 0.0009, 0.9217, 0.8241], ["O", 0.7184, 0.8383, 0.9069], ["O", 0.3438, 0.8656, 0.7854], ["O", 0.3307, 0.7845, 0.0307], ["Sn", 0.5425, 0.5134, 0.2562], ["O", 0.1133, 0.8233, 0.7488], ["O", 0.6372, 0.2376, 0.7323], ["Sn", 0.5833, 0.5173, 0.6968], ["O", 0.7272, 0.4445, 0.785], ["O", 0.5016, 0.5899, 0.4076], ["O", 0.0313, 0.6016, 0.4113], ["N", 0.8021, 0.2656, 0.8988], ["O", 0.867, 0.7468, 0.1515], ["O", 0.9769, 0.1453, 0.3526], ["N", 0.5936, 0.8502, 0.7102], ["Nb", 0.4225, 0.1482, 0.5284], ["O", 0.8982, 0.8999, 0.3441], ["O", 0.1884, 0.503, 0.8009], ["Nb", 0.4114, 0.2886, 0.8031], ["O", 0.8944, 0.9991, 0.1304], ["O", 0.1776, 0.8862, 0.4889], ["N", 0.4076, 0.8069, 0.5125], ["O", 0.1358, 0.3206, 0.6752], ["O", 0.7785, 0.2374, 0.4834], ["O", 0.7011, 0.9603, 0.1048], ["Sn", 0.0272, 0.4438, 0.4791], ["O", 0.3011, 0.6643, 0.8336]]}, "run_times": ["r²SCAN and HSE06 on the channel's crystal in our DFT code (8 atoms): 8 s on 16 vCPUs (Intel Xeon).", "melt, quench and vibrations of the glass with PET-MAD, 6 runs (102 atoms): 1,849 to 1,999 s each on 4 vCPUs (AMD EPYC).", "r²SCAN relaxation of the glass in our DFT code, 6 runs (102 atoms): 326 to 977 s each on 16 vCPUs (Intel Xeon).", "levels of the glass in our DFT code, once with HSE06 and twice with dielectric-dependent PBE0, 6 runs (102 atoms): 432 to 887 s each on 16 vCPUs (Intel Xeon).", "melt and quench of the insulator on the channel with PET-MAD, 10 runs (274 atoms): 1,316 to 1,963 s each on 16 vCPUs (AMD EPYC).", "r²SCAN relaxation of the stack in our DFT code, 10 runs (370 atoms): 217 to 728 s each on 16 vCPUs (Intel Xeon)."]}